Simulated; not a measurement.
{"formula": "Sc3Rh2Au", "space_group": "P4/mmm", "property": "orbital make-up of the electronic states", "method": {"name": "r²SCAN, with Löwdin's projections of the states", "program": "our DFT code", "known_error": "In our tests on 61 crystals, our DFT code and VASP agreed within 0.05 eV on a centre and 1 point on a share nine times in ten, but another choice of orbitals often changes a share by 10 to 60% of itself, and typically moves a centre by 0.1 eV, or by 0.3 for an early metal's d and 0.7 for a metal's p."}, "notes": ["Our DFT code projects the states on free atoms' orbitals, made orthogonal by Löwdin's method, and our own script averages over energy, so counts and shares are approximate.", "A shell's centre is the mean energy of the middle 80% of its filled states, over all its element's atoms, and its marks are the means around their 10% and 90% points. Its count includes its share of the bonds, so a formally empty shell has one too.", "Energies are from the Fermi level, and states are counted down to −12 eV, or −17 for Sc 3d. A shell may have gaps between its marks, so its centre is a mean and needn't be a level. Weight in a distant band can pull a mark far out, and the centre too.", "Densities of states are of both spins, and are converged to about 5%, except beside narrow peaks and in dips. Those at the Fermi level are averaged over about 0.1 eV, so beside a steep edge they take in its tail.", "The rest of the states lies in shells that aren't named, such as most elements' outer s, or in no orbital, as between the atoms. Most metals' empty p shells aren't projected on, so their neighbours' counts and shares take in part of that weight.", "The d shell of Sc is wide enough to take in part of the neighbours' states, so its weight in the filled states and at the Fermi level can be too high.", "These states are calculated without spin–orbit coupling, which would split Au 5d."], "values": {"filled_shells": {"Sc 3d": {"electrons_per_atom": 1.8, "centre_eV": -2.55, "lower_mark_eV": -5.0, "upper_mark_eV": -0.4}, "Rh 4d": {"electrons_per_atom": 8.4, "centre_eV": -2.88, "lower_mark_eV": -4.0, "upper_mark_eV": -1.8}, "Au 5d": {"electrons_per_atom": 9.6, "centre_eV": -5.34, "lower_mark_eV": -6.1, "upper_mark_eV": -4.0}}, "states_at_the_fermi_level_per_eV_per_atom": 0.44, "mean_states_per_eV_per_atom_in_ranges_from_the_fermi_level": {"−1.5 to 0 eV": 0.42, "−0.3 to 0 eV": 0.47, "0 to 0.3 eV": 0.5, "0 to 1.5 eV": 0.9}, "shares_at_the_fermi_level_percent": {"Sc 3d": 48, "Rh 4d": 18, "Au 5d": 4, "the rest": 31}, "states_at_the_fermi_level_per_eV_per_atom_of_its_element": {"Sc 3d": 0.42, "Rh 4d": 0.23, "Au 5d": 0.096}}, "structure": {"cell": {"a": 3.208, "c": 10.21}, "sites": [["Sc", "1a", 0, 0, 0], ["Sc", "2g", 0, 0, 0.3187], ["Rh", "2h", 0.5, 0.5, 0.1611], ["Au", "1d", 0.5, 0.5, 0.5]], "relaxed_in": "r²SCAN", "starting_structure": "a calculated one from the Alexandria database"}, "ground_state": {"method": "r²SCAN", "program": "our DFT code", "energy_above_hull_meV_per_atom": 20, "magnetic_order": "none"}, "notes_on_the_results": {"notes": ["Within 1.5 eV of the Fermi level the density of states, per eV and atom and averaged over about 0.1 eV, is highest (1.40) at the upper end of that range. Within 1.5 eV of the Fermi level it is lowest (0.31) at −0.80 eV."]}, "run_times": {"this_property": ["Our DFT code, r²SCAN single point with density of states (6 atoms, 484 k-points, 2,800-point k-mesh for the density of states): 35 s on 4 vCPUs (AMD EPYC)."]}}